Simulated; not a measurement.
{"formula": "HfO2", "space_group": "Pca2_1", "property": "surface energy and band edges", "of": {"face": "(2 1 0)", "termination": "HfO, with HfO at 0.31 Å and O at 0.60 Å beneath it as cut"}, "method": {"name": "r²SCAN on a slab, with HSE06 for the band edges that are marked so", "program": "dft", "known_error": "In our tests on ten faces, ionisation energies were on average 0.4 eV off in HSE06 and 0.8 in r²SCAN, and up to 1.1 and 1.7 too low (MgO), and seven faces' affinities 0.3 and 0.4 eV off on average, and up to 0.9 and 1.2; the surface energy is untested."}, "notes": ["The band edges are the crystal's own, and leave out the face's states in the gap.", "The cut breaks 20.9 Hf–O (2.12 to 2.24 Å) bonds per nm², for the two new faces together.", "The slab is bare and stoichiometric. A learned potential (PET-OMat) chose its cut and starting positions, from which r²SCAN relaxed it, with its middle held. A reconstruction may have been missed.", "The values leave out spin–orbit coupling.", "The remaining notes are on the crystal's structure and ground state.", "The gap in r²SCAN is typically 20 to 30% too narrow, by our tests."], "values": {"surface_energy_J_per_m2": 1.58, "ionisation_energy_eV": 7.01, "electron_affinity_eV": 2.06, "ionisation_energy_hse06_eV": 7.74, "electron_affinity_hse06_eV": 1.66, "gap_at_face_eV": 4.39, "filled_surface_states_above_valence_top_eV": 0.55, "tensile_surface_stress_averaged_over_directions_N_per_m": -1.6, "outer_atoms_move_out_from_slab_middle_A": {"Hf": -0.7, "O": 0.12}}, "measured": ["Measured on HfO2 (phase not stated): electron affinity 2.5 eV.", "Measured on HfO2 (phase not stated): electron affinity 2.7 eV."], "structure": {"cell": {"a": 5.247, "b": 5.03, "c": 5.059}, "sites": [["Hf", "4a", 0.0325, 0.233, 0], ["O", "4a", 0.133, 0.43, 0.3604], ["O", "4a", 0.2321, 0.9612, 0.7499]], "relaxed_in": "r²SCAN", "starting_structure": "a calculated one from the Materials Project", "slab": {"atoms": 96, "thickness_A": 18.6, "surface_cell": {"a": 5.06, "b": 11.35, "gamma": 90.0}}}, "ground_state": {"method": "r²SCAN", "program": "dft", "energy_above_hull_meV_per_atom": 20, "magnetic_order": "none"}, "notes_on_the_results": {"notes": ["Relaxing forms new Hf–O bonds of 2.06 Å in place of severed ones.", "The remaining notes are on the crystal's structure and ground state.", "The crystal lies 20 meV per atom above another structure of this formula, a measured one (COD 1528988) in space group P2_1/c."]}, "run_times": {"this_property": ["The learned potential PET-OMat, first guess at the structure, which DFT may not use (12 atoms): 10 s on 4 vCPUs (AMD EPYC).", "The learned potential PET-OMat, screening and relaxations of candidate slabs, 4 runs (at most 128 atoms): from 27 s (1 face) to 4.0 min (12 faces) on 16 vCPUs (AMD EPYC), summing to 7.8 min.", "r²SCAN relaxation in a fixed cell, 6 runs (cell with vacuum): from 30 s (24 atoms, 16 k-points, 4 steps) to 22 min (96 atoms, 8 k-points, 7 steps) on 16 vCPUs, summing to 36 min.", "r²SCAN single point, 4 runs (cell with vacuum): from 57 s (60 atoms, 6 k-points) to 7.5 min (96 atoms, 8 k-points) on 16 vCPUs (Intel Xeon), summing to 11 min.", "r²SCAN single point, 8 runs: from 14 s (12 atoms, 80 k-points) to 1.8 min (36 atoms, 16 k-points, cell with vacuum) on 4 vCPUs, summing to 6.5 min.", "r²SCAN single point with band energies, 3 runs (cell with vacuum): from 69 s (36 atoms, 16 k-points, bands at 38 k-points) to 29 min (96 atoms, 8 k-points, bands at 18 k-points) on 16 vCPUs, summing to 35 min.", "r²SCAN single point with band energies, 2 runs (12 atoms, bands at 1 k-point): 7 s (36 k-points) and 10 s (54 k-points) on 4 vCPUs (Intel Xeon).", "HSE06 single point with band energies (12 atoms, 36 k-points, bands at 5 k-points): 30 s on 16 vCPUs (AMD EPYC).", "HSE06 single point, 3 runs (cell with vacuum): from 5.7 min (24 atoms, 9 k-points) to 7.4 h (60 atoms, 6 k-points) on 16 vCPUs, summing to 7.6 h.", "Together these used 147 vCPU-hours.", "These runs were for 3 cuts of its faces together."]}}